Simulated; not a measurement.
{"formula": "Hf3FeAl12", "space_group": "P4/mmm", "property": "electric field gradients and quadrupole couplings", "method": {"name": "r²SCAN", "program": "dft", "known_error": "In our tests on 74 crystals, none a known magnet or with a U, 83 quadrupole couplings lay typically 10% from the measured ones, but small ones can be far off, and in four salts with nearly degenerate d orbitals Fe's Mössbauer splittings were mostly 1.6 to 3 times too large."}, "notes": ["The gradients are for atoms at rest. Vzz is the tensor's principal value of largest size. A coupling is the size of eQVzz/h, for the isotope's tabulated quadrupole moment Q (Stone, IAEA, INDC(NDS)-0833, 2021). A site's number counts its element's sites in the structure's order.", "Spin–orbit coupling is left out, which can move the gradients at and beside Hf. In our tests it moved some heavy elements' by next to nothing, and Bi's in Bi₂Se₃ by over half.", "The remaining notes are on the crystal's structure and ground state.", "r²SCAN puts the magnetic metals Cr, Fe and Co too low in energy beside many of their compounds, so one that has been made can seem unstable, most of all where that element is among its competing phases.", "A non-collinear magnetic order, of which none was calculated, may be lower.", "r²SCAN can give a metal moments that are too large, or that the real one lacks, and can choose the wrong order."], "caution": "Some of these results are doubtful; see the notes after them.", "values": {"sites": {"Hf1": {"Vzz_1e21_V_per_m2": null}, "Hf2": {"Vzz_1e21_V_per_m2": null}, "Fe": {"Vzz_1e21_V_per_m2": 5.19, "asymmetry": 0.2}, "Al1": {"Vzz_1e21_V_per_m2": 2.46, "asymmetry": 0.01, "Vzz_axis": "along c", "isotope": "27Al", "quadrupole_coupling_size_MHz": 8.73, "highest_NQR_line_MHz": 2.62}, "Al2": {"Vzz_1e21_V_per_m2": -0.92, "asymmetry": 0.02, "Vzz_axis": "along c", "isotope": "27Al", "quadrupole_coupling_size_MHz": 3.25, "highest_NQR_line_MHz": 0.975}, "Al3": {"Vzz_1e21_V_per_m2": 2.67, "asymmetry": 0.01, "Vzz_axis": "along c", "isotope": "27Al", "quadrupole_coupling_size_MHz": 9.48, "highest_NQR_line_MHz": 2.84}, "Al4": {"Vzz_1e21_V_per_m2": 2.23, "asymmetry": 0.09, "Vzz_axis": "at right angles to c", "isotope": "27Al", "quadrupole_coupling_size_MHz": 7.92, "highest_NQR_line_MHz": 2.37}, "Al5": {"Vzz_1e21_V_per_m2": 1.37, "asymmetry": 0.3, "Vzz_axis": "at right angles to c", "isotope": "27Al", "quadrupole_coupling_size_MHz": 4.85, "highest_NQR_line_MHz": 1.43}}}, "structure": {"cell": {"a": 4.028, "c": 15.836}, "sites": [["Hf", "1a", 0, 0, 0], ["Hf", "2g", 0, 0, 0.258], ["Fe", "1b", 0, 0, 0.5], ["Al", "1c", 0.5, 0.5, 0], ["Al", "1d", 0.5, 0.5, 0.5], ["Al", "2h", 0.5, 0.5, 0.2601], ["Al", "4i", 0, 0.5, 0.1295], ["Al", "4i", 0, 0.5, 0.3914]], "relaxed_in": "r²SCAN", "starting_structure": "a calculated one from the Alexandria database"}, "ground_state": {"method": "r²SCAN", "program": "dft", "energy_above_hull_meV_per_atom": 63, "magnetic_order": "antiferromagnetic"}, "notes_on_the_results": {"notes": ["In 10²¹ V/m², Vzz comes out as +0.73 (asymmetry 0.14) at Hf1 and −0.65 (asymmetry 0.24) at Hf2. That isn't given as a value, since it changes much with the k-points.", "By Löwdin's projections, Al1's p orbital along the axis of Vzz holds 0.63 electrons, and the two across it 0.77 each on average; Al3's p orbital along the axis of Vzz holds 0.61 electrons, and the two across it 0.76 each on average; Al4's p orbital along the axis of Vzz holds 0.64 electrons, and the two across it 0.77 each on average. These counts move charge from anions to cations, so they compare only between sites with like neighbours, and to about 0.03 electron. In our tests an imbalance of under 0.2 electron followed the gradient poorly.", "At Fe, a coarser mesh of k-points may change the gradient by up to a quarter, or by 0.04 × 10²¹ V/m² where it is small.", "The gradients are those of the magnetic state, whose order, uneven filling of the orbitals or slight distortion can give a site a gradient or an asymmetry that the structure's symmetry forbids. Where it makes a site's atoms differ, the largest is given. Vzz runs from +1.32 to +1.37 at Al5. An NQR line leaves out the hyperfine field of that order, which would split it."]}, "run_times": {"this_property": ["r²SCAN single point with electric field gradients, 2 runs (32 atoms, spin-polarised): 42 s (112 k-points) and 71 s (200 k-points) on 16 vCPUs (Intel Xeon).", "r²SCAN single point (32 atoms, 200 k-points, spin-polarised): 45 s on 16 vCPUs (AMD EPYC).", "Together these used 42 vCPU-minutes."]}}